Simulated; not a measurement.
{"formula": "ScSb3Te6", "space_group": "R-3m", "property": "vacancy", "of": {"defect": "Te vacancy", "site": ["Te", "3a", 0, 0, 0], "charge": 0}, "method": {"name": "r²SCAN+rVV10 supercell, relaxed in a fixed cell", "program": "dft", "known_error": "In 25 pure metals the vacancy's energy was 0.3 eV from the measured one on average and up to 1.1 eV off, and five vacancies other than O's in compounds with a gap were 0.2 to 1.1 eV too low; no alloy or metallic compound was checked, and of magnetic compounds only two oxides, whose O vacancies were 0.3 and 0.9 eV too high."}, "notes": ["It is in a supercell of 60 atoms that repeats every 11.5 Å.", "In the compound the chemical potential of Te is at most its element's, and wherever it is lower, the vacancy costs less by as much.", "Only the neutral defect was calculated, though in a crystal with a gap a charged one may cost less.", "An element's sites are numbered in the order in which the structure lists them.", "The values leave out spin–orbit coupling.", "The remaining notes are on the crystal's structure and ground state.", "Without spin–orbit coupling, a narrow gap in r²SCAN+rVV10 of a compound of Sb, Te, Hg or Tl can be too wide as well as too narrow."], "structure": {"cell": {"a": 8.486, "c": 31.159}, "sites": [["Sc", "6c", 0, 0, 0.3897], ["Sb", "18h", 0.166, 0.834, 0.9348], ["Te", "3a", 0, 0, 0], ["Te", "6c", 0, 0, 0.2133], ["Te", "9e", 0.5, 0, 0], ["Te", "18h", 0.1575, 0.8425, 0.5524]], "relaxed_in": "r²SCAN+rVV10", "starting_structure": "an ordered model of a disordered alloy, made by putting other elements into a structure from the Materials Project or the Crystallography Open Database and relaxing it with the learned potential PET-OMat"}, "values": {"formation_energy_with_its_atom_put_in_its_element_eV": 1.59, "element_as": "trigonal Te (space group P3_121)", "change_of_net_moment_muB": 0.0}, "ground_state": {"method": "r²SCAN+rVV10", "program": "dft", "energy_above_hull_meV_per_atom": 8, "magnetic_order": "none"}, "notes_on_the_results": {"notes": ["Of the sites that DFT relaxed, the cheapest is Te1. With no atom moved, it would take 2.08 eV in a run without spin, and perhaps far less with spin.", "Relaxing moves the nearest atoms: 6 Sb by between 0.52 Å inwards and 0.09 Å outwards. The only distance that shortens by 0.4 Å or more, to under 3.6 Å, is Sb–Sb, from 4.23 to 3.21 Å.", "The crystal's gap in r²SCAN+rVV10 is 0.70 eV, and the vacancy leaves no level deep in it, and no free electrons or holes. Its filled levels lie in the valence band or near it, so any electrons that it frees lie that low, which doesn't rule out a deep donor.", "A learned potential (PET-OMat) gave DFT its first guesses. It also pushed the atoms around this vacancy to look for other minima, and the lowest that it reached in that way led DFT to the form that counts. Such a search can miss a still lower one. Also relaxed: Te2, at the same energy (its largest move is Sb's 0.26 Å and its highest filled level lies about 0.3 eV above the valence band); Te1 from its first guess, 0.32 eV higher (its largest move is Sb's 0.13 Å and its highest filled level lies about 0.5 eV above the valence band); Te4, 0.37 eV higher (its largest move is Sb's 0.43 Å and its shortest new contact is Sb–Sb at 3.38 Å). A further site was relaxed only with that potential, which can't rule out Te3."]}, "run_times": {"this_property": ["The learned potential PET-OMat, relaxations of a supercell with a vacancy (59 atoms, 4 defect positions): 51 s on 16 vCPUs (AMD EPYC).", "r²SCAN+rVV10 relaxation in a fixed cell, 6 runs (6 k-points): from 51 s (59 atoms, 6 steps) to 4.6 min (59 atoms, 10 steps) on 16 vCPUs, summing to 10 min.", "r²SCAN+rVV10 single point, 16 runs: from 18 s (20 atoms, 72 k-points) to 2.3 min (59 atoms, 24 k-points) on 16 vCPUs (AMD EPYC), summing to 17 min.", "r²SCAN+rVV10 single point (20 atoms, 18 k-points): 26 s on 4 vCPUs (AMD EPYC).", "Together these used 7.5 vCPU-hours.", "Its runs, timed or not, include those on the perfect crystal, but not any shared ones behind its element's energy."]}}